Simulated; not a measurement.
{"material": "amorphous In₉₀Ge₁₀ oxide", "family": "amorphous oxide semiconductors", "design": {"base": "In", "second": "Ge", "second_percent": 10, "third": null, "third_percent": 0, "fourth": null, "fourth_percent": 0}, "nominal_atomic_percent": {"Ge": 3.92, "In": 35.29, "O": 60.78}, "method": "One cell of this glass, which learned potentials quenched from the melt and DFT then relaxed. One cell's values scatter about the glass's. Springs kept the hot anions from pairing. So fast a quench leaves more disorder than a real glass has, and the composition may really crystallise or unmix. VASP then calculated the cells in r²SCAN+rVV10 at one k-point, without spin. A cell counts as relaxed if no force is over 0.15 eV/Å. A learned potential proposes how the ions follow a strain or a field, and directions in which it slides are pinned. That can leave one cell's modulus a fifth too high. The moduli are Voigt's averages, an upper bound. Neighbours are counted within 1.32 times the cation's usual distance to its three nearest anions, and their means are over the cations. The mean bond length averages each kind of bond's median. The formation energy is from the elements' crystals and molecules, whose runs had their own cutoff and k-meshes, with no correction. The electrons' responses are plain r²SCAN's. ε∞ is from our DFT code, by perturbation theory on a 3×3×3 mesh, with the cells as VASP had relaxed them. The ions' part of κ is VASP's, with Born charges from a finite field at one k-point. The spectrum is VASP's, of independent electrons on a 3×3×3 mesh, with the empty bands raised by HSE06's shift. Tauc's line is fitted where α is 30,000 to 200,000 per cm, and no gap is given where it ends well below the cells' lowest transitions. The index is at 633 nm, from our DFT code's ε∞, with that spectrum's dispersion.", "check_against_measurements": {"summary": "Against measurements on dense films and bulk glasses of oxides and oxynitrides, this method's mean error, and its root-mean-square error in a change, were: density 1% low and 5% (45 cases); Young's modulus 18% low and 21% (29 cases); index 1% high and 3% (34 cases); dielectric constant κ 3% low and 37% (76 cases); Tauc gap 13% low and 23% (31 cases, and 1 with no value). Over amorphous materials of all sorts, they were 1% high and 2% for 50 bond lengths, and 1% high and 13% for 53 coordination numbers. No formation energy or thermal conductivity was compared. Those cases had ε∞ from VASP's finite field at one k-point, so the index and κ with our DFT code's ε∞ haven't been compared with measurements.", "properties": {"density": {"bar": "met", "least_change_taken_as_resolved": "12%"}, "Young's modulus": {"bar": "missed, with an error in a change of 21% (23% among films), against a bar of 11% and 64% for predicting no change", "least_change_taken_as_resolved": "26%"}, "refractive index": {"bar": "missed, with an error in a change of 4.1% among films, against a bar of 3.5% and 19% for predicting no change", "least_change_taken_as_resolved": "7%"}, "dielectric constant κ": {"bar": "missed, with an error in a change of 37% (45% among films), against a bar of 15% and 90% for predicting no change", "least_change_taken_as_resolved": "57%"}, "mean bond length": {"bar": "missed, with an error in a change of 2.7% among films, against a bar of 2% and 22% for predicting no change", "least_change_taken_as_resolved": "4%"}, "mean coordination number": {"bar": "missed, with an error in a change of 13% (15% among films), against a bar of 10% and 69% for predicting no change", "least_change_taken_as_resolved": "17%"}}}, "atoms_in_the_cell": {"Ge": 4, "In": 36, "O": 62}, "density_g_per_cm3": 6.658, "youngs_modulus_gpa": 111.924, "mean_coordination": 5.5, "mean_bond_length_angstrom": 2.126, "formation_energy_ev_per_atom": -1.776, "static_dielectric_constant": 14.706, "refractive_index": 2.169, "bulk_modulus_gpa": 113.44, "shear_modulus_gpa": 41.901, "electronic_dielectric_constant": 4.412, "hse06_gap_between_levels_at_gamma_ev": 2.246, "failures": [], "structure_from_the_learned_potential": {"cubic_cell_side_angstrom": 11.086, "positions_angstrom": {"Ge": [[4.326, 8.297, 5.336], [9.326, 6.345, 2.309], [8.248, 2.086, 5.985], [2.081, 1.306, 2.285]], "In": [[6.574, 10.474, 0.385], [5.005, 5.63, 10.895], [8.445, 10.803, 8.674], [6.288, 7.896, 2.423], [10.348, 10.182, 5.89], [3.899, 5.843, 3.044], [5.566, 0.455, 6.891], [9.147, 1.515, 0.983], [10.325, 2.739, 8.854], [5.168, 5.608, 6.661], [6.94, 4.028, 3.3], [0.393, 1.778, 4.917], [1.104, 10.96, 8.44], [7.975, 4.566, 0.184], [10.998, 7.541, 8.109], [2.648, 5.491, 8.761], [3.559, 9.1, 1.193], [0.508, 6.849, 0.303], [8.185, 5.185, 7.933], [3.859, 0.112, 9.82], [2.916, 2.48, 7.747], [2.771, 10.935, 5.292], [0.585, 9.951, 0.349], [5.32, 8.458, 8.726], [1.949, 5.489, 5.589], [0.909, 8.326, 3.621], [6.206, 0.036, 3.593], [9.042, 9.623, 2.657], [6.633, 2.609, 9.127], [9.829, 4.892, 5.435], [8.456, 7.77, 10.432], [0.958, 4.338, 2.896], [1.599, 3.279, 10.775], [4.91, 2.675, 1.122], [7.812, 8.126, 5.721], [4.319, 2.842, 4.488]], "O": [[2.878, 4.201, 3.884], [4.56, 6.527, 8.907], [7.835, 0.875, 10.395], [10.28, 0.648, 8.534], [9.141, 6.822, 8.672], [9.615, 1.059, 5.5], [8.547, 3.727, 9.473], [5.027, 7.341, 4.018], [4.878, 10.087, 5.265], [6.085, 3.663, 10.788], [0.548, 3.825, 5.061], [6.822, 1.097, 5.304], [2.033, 9.905, 9.956], [7.563, 1.405, 7.609], [2.721, 8.933, 4.645], [2.198, 10.885, 1.456], [1.534, 1.089, 6.694], [1.182, 4.998, 0.967], [4.393, 10.166, 7.965], [1.108, 3.754, 8.704], [8.611, 9.614, 6.923], [8.279, 3.4, 4.773], [7.744, 8.726, 1.112], [1.3, 6.801, 9.453], [8.28, 3.306, 1.759], [10.042, 8.732, 4.45], [3.419, 4.358, 10.303], [0.195, 6.202, 6.468], [10.268, 10.859, 1.489], [1.776, 6.411, 3.642], [7.634, 6.189, 2.753], [8.218, 6.128, 5.994], [3.998, 1.605, 6.078], [2.252, 1.456, 9.457], [0.77, 10.808, 4.479], [9.335, 3.396, 7.016], [9.522, 5.979, 0.572], [7.216, 9.29, 9.473], [3.079, 1.205, 3.705], [7.737, 0.232, 2.134], [3.239, 4.439, 7.005], [5.829, 7.834, 6.585], [4.785, 9.359, 10.609], [10.294, 7.806, 2.148], [5.244, 4.642, 1.933], [1.614, 8.34, 1.46], [6.348, 4.325, 7.758], [10.739, 2.385, 10.923], [2.795, 2.569, 1.292], [0.599, 2.166, 2.787], [5.677, 2.145, 3.045], [0.559, 9.312, 7.267], [5.267, 9.805, 2.207], [5.439, 4.613, 4.776], [4.462, 7.116, 1.357], [10.479, 8.506, 10.372], [10.161, 5.249, 3.357], [7.365, 9.124, 3.941], [6.97, 6.285, 10.602], [5.047, 0.835, 0.269], [3.498, 6.908, 6.198], [4.868, 1.685, 8.563]]}}, "structure_relaxed_by_dft": {"cubic_cell_side_angstrom": 11.054, "positions_angstrom": {"Ge": [[4.352, 8.244, 5.304], [9.301, 6.394, 2.338], [8.264, 2.064, 5.967], [1.952, 1.34, 2.269]], "In": [[6.571, 10.471, 0.391], [5.024, 5.598, 10.787], [8.461, 10.76, 8.676], [6.229, 7.867, 2.379], [10.321, 10.132, 5.914], [3.718, 5.922, 2.847], [5.594, 0.457, 6.842], [9.164, 1.544, 1.054], [10.314, 2.7, 8.833], [5.197, 5.564, 6.655], [6.897, 4.023, 3.336], [0.452, 1.725, 4.845], [1.157, 10.872, 8.438], [7.988, 4.568, 0.218], [10.979, 7.504, 8.088], [2.647, 5.472, 8.677], [3.525, 9.101, 1.061], [0.53, 6.844, 0.302], [8.173, 5.148, 7.954], [3.902, 0.145, 9.752], [2.915, 2.456, 7.699], [2.78, 10.863, 5.303], [0.566, 9.939, 0.372], [5.33, 8.446, 8.646], [1.961, 5.51, 5.53], [0.882, 8.414, 3.641], [6.155, 0.02, 3.583], [8.975, 9.621, 2.688], [6.648, 2.563, 9.158], [9.817, 4.85, 5.448], [8.445, 7.769, 10.4], [0.892, 4.326, 2.888], [1.614, 3.296, 10.731], [4.881, 2.693, 1.147], [7.87, 8.086, 5.655], [4.223, 2.887, 4.501]], "O": [[2.856, 4.283, 3.832], [4.564, 6.515, 8.842], [7.862, 0.876, 10.391], [10.306, 0.604, 8.545], [9.159, 6.763, 8.689], [9.648, 1.038, 5.489], [8.561, 3.698, 9.492], [4.945, 7.271, 3.934], [4.888, 10.067, 5.189], [6.093, 3.663, 10.795], [0.564, 3.786, 5.027], [6.865, 1.07, 5.275], [2.089, 9.871, 10.01], [7.578, 1.382, 7.602], [2.729, 8.877, 4.696], [2.176, 10.862, 1.527], [1.524, 1.003, 6.651], [1.26, 5.016, 0.987], [4.356, 10.134, 7.868], [1.118, 3.74, 8.663], [8.599, 9.557, 6.949], [8.311, 3.365, 4.733], [7.717, 8.716, 1.105], [1.322, 6.773, 9.431], [8.231, 3.301, 1.797], [9.887, 8.627, 4.535], [3.432, 4.324, 10.224], [0.216, 6.152, 6.476], [10.233, 10.834, 1.527], [1.688, 6.468, 3.609], [7.598, 6.194, 2.737], [8.193, 6.078, 6.011], [3.998, 1.566, 6.044], [2.256, 1.439, 9.41], [0.729, 10.61, 4.402], [9.32, 3.364, 7.013], [9.539, 5.99, 0.606], [7.208, 9.258, 9.425], [2.682, 1.393, 3.87], [7.705, 0.266, 2.153], [3.244, 4.389, 6.938], [5.845, 7.821, 6.513], [4.82, 9.373, 10.512], [10.249, 7.872, 2.168], [5.202, 4.657, 1.971], [1.611, 8.328, 1.454], [6.33, 4.302, 7.828], [10.74, 2.385, 10.908], [2.76, 2.572, 1.312], [0.411, 2.168, 2.684], [5.53, 2.082, 3.077], [0.607, 9.256, 7.25], [5.206, 9.78, 2.151], [5.504, 4.494, 4.871], [4.419, 7.116, 1.215], [10.459, 8.521, 10.318], [10.112, 5.27, 3.374], [7.279, 9.089, 3.908], [6.983, 6.27, 10.558], [5.07, 0.889, 0.232], [3.516, 6.857, 6.19], [4.885, 1.676, 8.512]]}}, "run_times": ["r²SCAN response to a field in our DFT code, 4 runs (102 atoms): 27 to 28 s each on one H100."]}